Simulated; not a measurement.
{"series": "Exchange of hydroxide, oxide or water for Cl⁻, and a proton, to give Ge(IV) with n × chloride, at a net charge of −1", "what_changes": "the number of ligands, n", "about": "These values are gathered from the members' own records, and the series may have further members that aren't given here. A pair of members is compared in the methods that have both. The methods disagree on it if two put it in opposite orders, each by more than any stated margin, and it's otherwise too close to tell if one is within that margin. Signs are counted likewise. A percentage is null where the mean size is within the margin. Agreement between methods doesn't show that they're right.", "quantities": [{"quantity": "log₁₀ K of exchange, with no outer waters", "methods_and_checks": ["Single points in def2-TZVPD and SMD water, with any CCSD(T) in a local approximation (DLPNO) and near its basis limit, on B3LYP-D4's structures and vibrations of the lowest forms that a learned potential proposed, at 25 °C. Each species' form was chosen by ωB97M-V, allowing for outer waters, and so needn't be its lowest without them, or in another method. We found too few measured constants of this sort to check it. As a rough guide, this is the check of our binding constants. Against 553 binding constants that were measured, or follow from measured constants, ωB97M-V's values with no outer waters were 9.3 powers of ten off on average (185% of their mean size), with a mean error of +9.3."], "members": [{"member": "n = 1", "note": "[Ge(OH)₅]⁻ + Cl⁻ + H⁺ ⇌ [GeCl(OH)₄]⁻ + H₂O.", "ωB97M-V": 10.2, "PBE0-D3(BJ)": 13.7, "r²SCAN-D4": 12.0, "LC-ωPBE-D3(BJ)": 13.2, "CCSD(T)": 13.7}, {"member": "n = 2", "note": "[GeCl(OH)₄]⁻ + Cl⁻ + H⁺ ⇌ [GeCl₂(OH)₃]⁻ + H₂O.", "ωB97M-V": 5.6, "PBE0-D3(BJ)": 9.1, "r²SCAN-D4": 7.7, "LC-ωPBE-D3(BJ)": 8.9, "CCSD(T)": 8.6}, {"member": "n = 3", "note": "[GeCl₂(OH)₃]⁻ + Cl⁻ + H⁺ ⇌ [GeCl₃(OH)₂]⁻ + H₂O.", "ωB97M-V": 1.8, "PBE0-D3(BJ)": 5.4, "r²SCAN-D4": 3.9, "LC-ωPBE-D3(BJ)": 4.9, "CCSD(T)": 4.5}, {"member": "n = 4", "note": "[GeCl₃(OH)₂]⁻ + Cl⁻ + H⁺ ⇌ [GeCl₄(OH)(H₂O)]⁻.", "ωB97M-V": -3.0, "PBE0-D3(BJ)": -0.3, "r²SCAN-D4": -0.8, "LC-ωPBE-D3(BJ)": -1.0, "CCSD(T)": -2.3}], "agreement": {"margin": 0.5, "all methods": {"on_each_member's_sign": {"agree": 3, "disagree": 0, "too_close_to_tell": 1}, "on_each_pair's_order": {"agree": 6, "disagree": 0}}, "PBE0-D3(BJ) against ωB97M-V": {"on_each_member's_sign": {"agree": 3, "disagree": 0, "too_close_to_tell": 1}, "on_each_pair's_order": {"agree": 6, "disagree": 0}, "mean_difference": 3.33, "mean_absolute_difference_as_percent_of_the_mean_size": 64.6, "mean_absolute_difference_in_changes_between_members_as_percent_of_their_mean_size": 6.2}, "r²SCAN-D4 against ωB97M-V": {"on_each_member's_sign": {"agree": 4, "disagree": 0}, "on_each_pair's_order": {"agree": 6, "disagree": 0}, "mean_difference": 2.05, "mean_absolute_difference_as_percent_of_the_mean_size": 39.8, "mean_absolute_difference_in_changes_between_members_as_percent_of_their_mean_size": 2.8}, "LC-ωPBE-D3(BJ) against ωB97M-V": {"on_each_member's_sign": {"agree": 4, "disagree": 0}, "on_each_pair's_order": {"agree": 6, "disagree": 0}, "mean_difference": 2.85, "mean_absolute_difference_as_percent_of_the_mean_size": 55.3, "mean_absolute_difference_in_changes_between_members_as_percent_of_their_mean_size": 9.2}, "CCSD(T) against ωB97M-V": {"on_each_member's_sign": {"agree": 4, "disagree": 0}, "on_each_pair's_order": {"agree": 6, "disagree": 0}, "mean_difference": 2.48, "mean_absolute_difference_as_percent_of_the_mean_size": 48.1, "mean_absolute_difference_in_changes_between_members_as_percent_of_their_mean_size": 20.0}}}, {"quantity": "the product's shortest bond from the centre to that ligand, in Å", "methods_and_checks": ["B3LYP-D4 in C-PCM water, with no outer waters. Each species' form was chosen by ωB97M-V, allowing for outer waters, and so needn't be its lowest without them, or in another method."], "members": [{"member": "n = 1", "note": "In [GeCl(OH)₄]⁻.", "B3LYP-D4": 2.622}, {"member": "n = 2", "note": "In [GeCl₂(OH)₃]⁻.", "B3LYP-D4": 2.252}, {"member": "n = 3", "note": "In [GeCl₃(OH)₂]⁻.", "B3LYP-D4": 2.209}, {"member": "n = 4", "note": "In [GeCl₄(OH)(H₂O)]⁻.", "B3LYP-D4": 2.277}]}]}